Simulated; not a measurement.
{"step": "CH3OH* → CH3* + OH*", "face": "CoSi₂(110)", "about": "Part of a network of reactions for the thermal atomic layer deposition of CoSi2 on itself. The slab was cut from the crystal at rev-vdW-DF2's lattice (a = 5.349 Å), and is 7.6 Å thick, with its lowest 60% of atoms held and Co and Si outermost. In rev-vdW-DF2 its surface energy is 16% above that of the lowest face that was tried, (111), at chemical potentials midway between those of the film's equilibria with its two neighbouring solids. In rev-vdW-DF2's tests of this slab with Cl, CO and an adatom, a finer k-mesh than the energies' moved an energy of adsorption by up to 0.03 eV (1.8%), a wider cell (where the site was the same) by 0.02 eV (1.3%), and more held layers by 0.03 eV (1.8%), where the percentages are of those energies' mean size.", "method": "Plane-wave PAW DFT in our DFT code. rev-vdW-DF2 made the structures and vibrations, from starts that learned potentials proposed, and r²SCAN+rVV10, optB88-vdW and RPBE are single points on those structures. optB88-vdW is close kin to rev-vdW-DF2, so their agreement shows little, and RPBE has no dispersion, so it binds large fragments too weakly. A star marks what is adsorbed. Each fragment is alone in its cell on a clean face, where a film that grows is crowded and rough. Energies are electronic, with no zero-point energy unless they say so. The slab is Co30Si60, with its lowest 54 atoms held, in a cell of 1.21 nm² by 25 Å, with a dipole correction. Its k-mesh is 2×2 shifted for structures and 3×3 shifted for energies, which are extrapolated from a Gaussian smearing of 0.2 eV. Each energy had a search for lower electronic states. rev-vdW-DF2's also tested for a magnet, and the other methods have spin only where it found one. Wavenumbers are with the slab held still, so by the reduced mass the stretch of a bond to one of its atoms is too low, by up to about half where that atom is much the lighter. Reactants and products are each at their lowest found, and apart, from runs that aren't among those timed here. Free molecules and solids were relaxed in rev-vdW-DF2 too, in cells and meshes of their own, and each method has one cutoff for them and the slab. Atoms count as bonded within 1.22 times the sum of their covalent radii plus 0.1 Å, and hollows of different stacking aren't told apart.", "search": "The learned potential PET-MAD began 18 scans and 40 guesses with the bonds half made, and refined the lowest, which it also tried at 24 other places. Another learned potential climbed from 32 copies of the lowest tops. DFT tried 4 of the lowest paths, and a lower one may exist. Moves between sites and conformers are taken to be faster than the step. One calculator jumped between all these structures, which is the likely cause of any warning on its trajectory's energy.", "known_errors": ["Against 15 barriers of small molecules on Ru, Rh, Ir and NiAl, derived from measurements (three are those of functionals that match molecular beams, one of them RPBE), the mean absolute error was 0.41 eV (46% of the mean size) in rev-vdW-DF2, 0.50 (55%) in r²SCAN+rVV10, 0.35 (39%) in optB88-vdW and 0.16 (18%) in RPBE. On average rev-vdW-DF2 put the 7 from the gas 0.56 eV (77%) too low, the 5 splittings on the surface 0.29 eV (31%) too low and the 3 recombinations 0.28 eV (22%) too high. In rev-vdW-DF2, 29 differences between them of over 0.2 eV (0.87 on average) were 58% off, and 86% had the right sign. So rev-vdW-DF2 missed our pass mark (0.2 eV and 25%, with differences under 50% off and 85% right in sign). RPBE met it. Trends between faces are barely tested. No measured case had a halogen, a precursor or a large ligand, or was on Mo or a silicide.", "A random 162 steps were searched again on PET-MAD alone, about three times as hard and from another seed. In rev-vdW-DF2 its top was over 0.1 eV lower (about 14% of a typical barrier) in 24, and that much higher in 11. Only 10 of the lower ones were converged saddles that lead to the products, and those were at most 0.5 eV lower.", "As a test of the program alone, VASP made r²SCAN+rVV10 single points on the same structures for 1099 steps of smaller fragments without spin. Its barriers differed from our DFT code's by a mean 0.004 eV (0.6% of their mean size), and by at most 0.03."], "outcome": "The top is a saddle that was converged on DFT's forces, with a negative curvature along its mode. DFT relaxations from its two sides gave the structures before and after it. Those could stop at 0.05 eV/Å, so either may be a shelf and no true minimum.", "top_above_the_reactants_eV": {"rev-vdW-DF2": 1.18, "r²SCAN+rVV10": 1.11, "optB88-vdW": 1.13, "RPBE": 1.19, "range": "0.08 eV, 7% of their mean size (0.07 eV without RPBE)"}, "top_above_the_free_molecule_eV": {"rev-vdW-DF2": 0.51, "r²SCAN+rVV10": 0.32, "optB88-vdW": 0.42, "RPBE": 1.01, "range": "0.69 eV, 122% of their mean size (0.19 eV without RPBE)", "signs": "agree"}, "reaction_energy_eV": {"rev-vdW-DF2": -1.36, "r²SCAN+rVV10": -1.49, "optB88-vdW": -1.37, "RPBE": -1.16, "range": "0.33 eV, 25% of their mean size (0.13 eV without RPBE)", "signs": "agree"}, "rates": {"about": "By transition-state theory, at kT/h over the highest in free energy of the top and the two sides, with no tunnelling, diffusion or count of equivalent paths. Where two fragments meet, a constant is per site, and is to be multiplied by both coverages. The adsorbate's atoms vibrate harmonically on a rigid slab, with imaginary modes and those under 50 cm⁻¹ raised to that, which understates the entropy of what is loosely bound.", "°C": [200, 300, 400], "forward": {"rev-vdW-DF2_zero_point_change_to_the_top_eV": -0.18, "rev-vdW-DF2_prefactor_over_the_top_at_300_°C_per_s": "4.6e+13", "log10_rate_constant_per_s": {"rev-vdW-DF2": [2.9, 4.9, 6.3], "r²SCAN+rVV10": [3.6, 5.5, 6.8], "optB88-vdW": [3.4, 5.3, 6.6], "RPBE": [2.7, 4.8, 6.2], "range": [0.9, 0.7, 0.6], "range_without_RPBE": [0.7, 0.6, 0.5]}}, "backward": {"rev-vdW-DF2_zero_point_change_to_the_top_eV": -0.07, "rev-vdW-DF2_prefactor_over_the_top_at_300_°C_per_s": "2.1e+14", "log10_rate_constant_per_s": {"rev-vdW-DF2": [-12.0, -7.3, -4.0], "r²SCAN+rVV10": [-12.7, -7.9, -4.5], "optB88-vdW": [-11.7, -7.1, -3.8], "RPBE": [-10.0, -5.7, -2.6], "range": [2.7, 2.2, 1.9], "range_without_RPBE": [1.0, 0.8, 0.7]}}, "from_the_gas": {"about": "Of an ideal gas that is trapped at every collision, and then either leaves or takes this step, on 15 sites a nm².", "collisions_per_site_and_s_at_10_Pa": [14000.0, 13000.0, 12000.0], "log10_chance_per_collision": {"rev-vdW-DF2": [-6.9, -6.0, -5.2], "r²SCAN+rVV10": [-4.9, -4.3, -3.8], "optB88-vdW": [-5.9, -5.1, -4.5], "RPBE": [-12.3, -10.4, -9.0], "range": [7.4, 6.1, 5.2], "range_without_RPBE": [2.0, 1.7, 1.4]}}}, "in_rev-vdW-DF2": {"apart": {"CH3OH*": "O to 1 Co", "CH3*": "C to 1 Si", "OH*": "O to 2 Si"}, "along_the_path": {"before": {"eV_against_the_top_on_the_structures_mesh": -1.02, "parting_C1–O5_Å": 1.46, "bonded": "O to 1 Si"}, "top": {"eV_against_the_top_on_the_structures_mesh": 0.0, "parting_C1–O5_Å": 2.21, "bonded": "O to 1 Si"}, "after": {"eV_against_the_top_on_the_structures_mesh": -2.37, "parting_C1–O5_Å": 3.34, "bonded": "C to 1 Co and 1 Si; O to 1 Co and 1 Si"}}, "at_the_top": {"bonds_to_the_slab_Å": {"O5–Si(s)": [1.75]}, "own_bonds_Å": {"C1–H2": 1.09, "C1–H3": 1.09, "C1–H4": 1.09, "O5–H6": 0.99}, "bader_charge_e": -0.53, "bader_charges_e": {"C1": -0.01, "H2": 0.07, "H3": 0.05, "H4": 0.06, "O5": -1.26, "H6": 0.55}, "work_function_eV": {"clean": 5.09, "with_it": 4.68}, "moment_of_the_cell_μB": 0.5, "largest_move_of_a_slab_atom_Å": 0.22, "wavenumbers_cm-1": "338i 9 54 60 118 184 446 476 516 547 848 888 1358 1364 3019 3190 3207 3448", "structure_Å": "C1 0.00 0.00 3.09; H2 -0.76 -0.41 3.75; H3 1.05 -0.23 3.28; H4 -0.24 0.86 2.48; O5 -0.38 -1.53 1.55; H6 0.50 -1.96 1.53; Si(s) -0.93 -1.03 -0.04"}}, "notes": ["No barrier was sought between the gas and its adsorbed state."], "run_times": ["a search for a fragment's poses with the learned potential PET-MAD (96 atoms): 267 s on 16 vCPUs (AMD EPYC).", "a search for a step's saddles with the learned potential PET-MAD (96 atoms): 3,339 s on 16 vCPUs (AMD EPYC).", "rev-vdW-DF2 search for a saddle and its ends in our DFT code, with the learned potential PET-MAD choosing the steps, 3 runs (96 atoms): 838 to 2,163 s each on 16 vCPUs (AMD EPYC, Intel Xeon).", "rev-vdW-DF2 relaxation of a slab in our DFT code (90 atoms): 25 s on 16 vCPUs (AMD EPYC).", "rev-vdW-DF2 single point on a slab in our DFT code, with a search for lower electronic states, 4 runs (90 to 96 atoms): 59 to 589 s each on 16 vCPUs (AMD EPYC, Intel Xeon).", "r²SCAN+rVV10 single point on a slab in our DFT code, with a search for lower electronic states, 3 runs (90 to 96 atoms): 132 to 1,101 s each on 16 vCPUs (AMD EPYC, Intel Xeon).", "optB88-vdW single point on a slab in our DFT code, with a search for lower electronic states, 3 runs (90 to 96 atoms): 154 to 441 s each on 16 vCPUs (AMD EPYC, Intel Xeon).", "RPBE single point on a slab in our DFT code, with a search for lower electronic states, 3 runs (90 to 96 atoms): 38 to 673 s each on 16 vCPUs (AMD EPYC, Intel Xeon).", "searches for saddles and their ends with a learned potential, and not DFT (96 atoms): 36 s on one shared H100.", "rev-vdW-DF2 force constants of an adsorbate by finite differences in our DFT code, 2 runs (96 atoms): 1,167 to 2,909 s each on 16 vCPUs (Intel Xeon)."]}